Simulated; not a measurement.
{"formula": "RbPuO3", "space_group": "Pm-3m", "property": "magnetic ground state among collinear orders", "method": {"name": "r²SCAN", "program": "dft", "known_error": "On compounds of Ce, Yb and the actinides in our tests, it told rightly whether a magnet has a net moment or is an antiferromagnet in 29 of 41, and gave moments to 30 of 43 that have no magnetic order."}, "notes": ["The moments are spins alone, and a site's is that within a sphere whose radius is about 0.4 of its atom's shortest bond.", "A partly filled 5f shell has several states in r²SCAN, and a calculation can end in one that is up to 0.1 eV per atom above the lowest, with another gap and another ranking of the magnetic orders.", "The moments on plutonium are the spins alone, without the orbital moment, which opposes the spin and is usually as large or larger. The real moments on plutonium, and their order, may be quite different, or they may vanish.", "r²SCAN puts the filled 5f levels of plutonium too high and the empty ones too low, so the real gap may be much wider than r²SCAN's, as it was by 1.5 to 2 eV in our tests of three dioxides."], "caution": "Some of these results are doubtful; see the notes after them.", "values": {"magnetic_order": "antiferromagnetic", "kind_of_order_is_decided_in_this_method": true, "net_moment_μB_per_formula_unit": 0.0, "site_moments_μB": {"Pu": [2.74, -2.74]}, "list_of_orders_from_another_structure_or_filling": [{"order": "the ground state's order (spins opposed in all of the Pu–Pu pairs at 4.29 Å)", "energy_meV_per_magnetic_atom": -242}, {"order": "parallel spins", "energy_meV_per_magnetic_atom": 0}, {"order": "spins opposed in 1/3 of the Pu–Pu pairs at 4.29 Å", "energy_meV_per_magnetic_atom": 48}, {"order": "spins opposed in 2/3 of the Pu–Pu pairs at 4.29 Å", "energy_meV_per_magnetic_atom": 98}]}, "structure": {"cell": {"a": 4.288}, "sites": [["Rb", "1a", 0, 0, 0], ["Pu", "1b", 0.5, 0.5, 0.5], ["O", "3c", 0, 0.5, 0.5]], "relaxed_in": "r²SCAN", "starting_structure": "a calculated one from the Materials Project"}, "ground_state": {"method": "r²SCAN", "program": "dft", "energy_above_hull_meV_per_atom": 41}, "notes_on_the_results": {"notes": ["By their coarse meshes of k-points, the list's energies can be several meV off.", "The runs in the list of orders had another structure, spin state or filling of the orbitals than the ground state, so their energies don't measure the coupling of its spins.", "Spins are opposed in all of the Pu–Pu pairs at 4.29 Å and in none at 6.06 Å. The spins form alternating (111) layers, 2.5 Å apart. The pairs that O bridges at over 140° are Pu–O–Pu at 4.29 Å (180°), all opposed.", "This is the lowest state found from 13 collinear starts. The list's distances and energies, per Pu, are from rougher runs with fewer k-points, on the structure to which parallel spins first relaxed. With the full k-points, and relaxed only where that promised a gain, this state lies 220 meV per Pu below parallel spins. Relaxing this order promised next to no gain, so its structure is the one to which the parallel start relaxed. The list leaves out the state without moments, which lies at +1365. In the list, the states at 0, +48 and +98 are metals.", "Parallel spins stay a metal, where this order has a gap. They may have missed a filling of the orbitals that would give them one too, so the difference between the two may not be a coupling of the spins.", "Parallel spins gain 24 meV per Pu on leaving the crystal's symmetry, under which the electrons share a degenerate level's orbitals equally. That comes from filling some of those orbitals rather than others, together with the distortion, and mostly from the filling if the atoms hardly move. The comparison of the orders allows for it.", "Spin–orbit coupling, which the search of orders leaves out, splits an f shell's levels by itself, so the real crystal may gain nothing by distorting.", "Its bands and formation energy have no values with spin–orbit coupling, since the further runs for that didn't find the crystal's gap again, even without the coupling.", "The sizes of their spin moments in μB with the coupling, and in brackets without it, are: Pu 2.73 (3.00)."]}}